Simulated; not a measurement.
{"formula": "FePd3Pt4", "space_group": "I4/mmm", "property": "relaxed structure and formation energy", "method": {"name": "r²SCAN", "program": "dft", "known_error": "On magnetic metals in our tests, it missed measured formation enthalpies by 0.08 eV per atom and volumes by 2% on average. Its competing phases and elements may have used any of our builds. Put on one zero, their energies agreed within 0.13 meV per atom in nine of ten, but about one magnetic run in fifty ended in another state."}, "notes": ["A learned potential took the relaxation's first steps, and DFT finished it. No distortion of lower symmetry was looked for, except any that an order of spins or orbitals brings, so the crystal may be unstable against one.", "The values with spin–orbit coupling rest on a further run, with no atom moved and the spins started along c. All the others leave it out.", "The hull is built from a list of measured and predicted phases of these elements, in the same method. Most of those were relaxed by a learned potential and then loosely by DFT, which in a few left the potential's cell as it was.", "In our tests the cohesive energies of 22 transition metals missed by 0.4 eV per atom on average, and a compound carries its elements' errors in proportion.", "The states at the Fermi level are averaged over about 0.1 eV.", "A label such as Pd1 counts that element's sites, in the structure's order.", "The formation energy is relative to ferromagnetic bcc Fe, fcc Pd (ferromagnetic in r²SCAN, unlike the real metal; the moments lower that metal by about 10 meV per Pd atom) and fcc Pt.", "Our list of phases has no other structure of this formula, so none was compared.", "r²SCAN puts the magnetic metals Cr, Fe and Co too low in energy beside many of their compounds, so one that has been made can seem unstable, most of all where that element is among its competing phases. In our tests, the formation energies of CoSb, Co₂P, Zr₂Co, HfCo₂, FeGe, FeSi and Cr₃Si lay about 0.1 to 0.2 eV per atom above measured ones, but those of Pt's alloys with Cr or Fe (CrPt₃, FePt, FePt₃ and Fe₃Pt) lay about as far below.", "r²SCAN can give a metal moments that are too large, or that the real one lacks, and can choose the wrong order."], "structure": {"cell": {"a": 3.897, "c": 15.632}, "sites": [["Fe", "2a", 0, 0, 0], ["Pd", "2b", 0, 0, 0.5], ["Pd", "4e", 0, 0, 0.2521], ["Pt", "8g", 0, 0.5, 0.1205]], "relaxed_in": "r²SCAN", "before_relaxation": {"source": "a calculated one from the Alexandria database", "space_group": "I4/mmm", "cell": {"a": 3.922, "c": 15.815}, "sites": [["Fe", "2a", 0, 0, 0], ["Pd", "2b", 0, 0, 0.5], ["Pd", "4e", 0, 0, 0.2517], ["Pt", "8g", 0, 0.5, 0.1206]]}}, "values": {"formation_energy_eV_per_atom": -0.175, "energy_above_hull_meV_per_atom": 2, "cohesive_energy_eV_per_atom": 5.14, "band_gap_eV": 0.0, "states_at_fermi_level_per_eV_per_atom": 0.65, "unenhanced_sommerfeld_coefficient_mJ_per_K2_per_mol_of_atoms": 1.53, "density_g_per_cm3": 16.16, "volume_Å3_per_atom": 14.84, "magnetic_order": "ferromagnetic", "kind_of_order_is_decided_in_this_method": true, "net_moment_μB_per_formula_unit": 6.22, "formation_energy_with_spin_orbit_eV_per_atom": -0.165, "band_gap_with_spin_orbit_eV": 0.0, "states_at_fermi_level_with_spin_orbit_per_eV_per_atom": 0.75, "dimensions_of_bonding": 3, "is_polar": false, "nearest_neighbours_Å": {"Fe–Pt": 2.71, "Pd–Pt": 2.71, "Pd–Pd": 2.76}, "neighbours": {"Fe": "8 Pt at 2.71 Å and 4 Pd at 2.76 Å [cuboctahedron]", "Pd1": "8 Pt at 2.71 Å and 4 Fe at 2.76 Å [cuboctahedron]", "Pd2": "4 Pd at 2.76 Å and 8 Pt (4 at 2.79 and 4 at 2.83 Å) [cuboctahedron]", "Pt": "2 Fe at 2.71 Å, 6 Pd (2 at 2.71, 2 at 2.79 and 2 at 2.83 Å) and 4 Pt at 2.76 Å [cuboctahedron]"}, "shortest_distances_of_other_pairs_Å": {"Fe–Fe": 3.9}, "lowest_mixture_of_other_formulas": [{"formula": "FePd2Pt5", "space_group": "I4/mmm", "share_of_atoms": 0.643, "formation_energy_eV_per_atom": -0.191, "structure_is_from": "Alexandria"}, {"formula": "FePd6Pt2", "space_group": "P4_2/mnm", "share_of_atoms": 0.321, "formation_energy_eV_per_atom": -0.135, "structure_is_by_analogy": true}, {"formula": "FePt3", "space_group": "Pm-3m", "share_of_atoms": 0.036, "formation_energy_eV_per_atom": -0.297, "structure_is_from": "the Materials Project"}], "energy_above_that_mixture_meV_per_atom": 2}, "notes_on_the_results": {"notes": ["The relaxed crystal is itself among the listed phases, one from Alexandria."]}, "run_times": {"relaxation_and_ground_state": ["The learned potential PET-OMat, first guess at the structure, which DFT may not use (8 atoms): 8 s on 4 vCPUs (AMD EPYC).", "r²SCAN single point, 9 runs: from 9 s (8 atoms, 64 k-points, spin-polarised) to 37 s (8 atoms, 800 k-points, spin-polarised) on 4 vCPUs (AMD EPYC), summing to 3.3 min.", "r²SCAN single point, 5 runs (spin-polarised): from 13 s (16 atoms, 200 k-points, light settings) to 50 s (32 atoms, 196 k-points) on 16 vCPUs (AMD EPYC), summing to 2.2 min.", "r²SCAN relaxation, 3 runs (spin-polarised, 4 steps): from 14 s (8 atoms, 400 k-points) to 82 s (32 atoms, 196 k-points) on 16 vCPUs (AMD EPYC), summing to 2.4 min.", "r²SCAN single point with band energies (8 atoms, 784 k-points, bands at 172 k-points, spin-polarised): 17 s on 16 vCPUs (AMD EPYC).", "r²SCAN single point with density of states (8 atoms, 144 k-points, 1,152-point k-mesh for the density of states, spin-polarised): 28 s on 4 vCPUs (AMD EPYC).", "r²SCAN+SOC single point with density of states (8 atoms, 144 k-points, 1,152-point k-mesh for the density of states): 21 s on 16 vCPUs (Intel Xeon).", "Together these used 99 vCPU-minutes."]}}